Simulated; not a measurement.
{"subject": "A step of wet etching: the Si–H bond of Si(SiH₃)₂(OH)–H, attacked in water by HF₂⁻ with NH₄⁺, with 3 further water molecules", "context": "The cluster is a free molecule that stands for one site of silicon, with no lattice to hold it. The etchant is met in buffered HF. Clusters and etchants are crossed systematically, so this needn't be a workable etch, and one step's rate isn't a film's etch rate.", "cluster_smiles": "O[Si:1]([SiH3])([SiH3])[H:2]", "etchant_smiles": "[F-:3].F.[NH4+]", "numbered_atoms": "1 is the centre, 2 leaves it, and 3 or an atom like it attacks. Protons on N, O, S and halogens are free to move, so the names are of the starting forms.", "total_charge": 0, "method": {"search": "A learned potential (OrbMol-v2), with a correction for the solvent that we fitted to DFT, searched at random for the complexes, intermediates and saddles, with protons passing directly or by way of the other molecules. It kept only paths on which the named etchant breaks the named bond, though a water may bind the centre too, and which leave the cluster's other bonds whole. So an attack by another of the molecules, on another bond or on a capping group may be faster. Most of that search ran on a quicker network that we taught to copy the potential, which then refined the lowest. All structures are closed shells, so no path by way of radicals, or of the solid's own electrons and holes, was searched.", "structures_and_vibrations": "B3LYP-D4 in PySCF, in a C-PCM continuum of water with SMD's radii (but at least 2 Å for metals), then converged the lowest candidates, followed each saddle downhill to both its ends by relaxations in short steps, and gave the vibrations, by differences of its forces. Its basis is def2-SVP on H to F, and def2-TZVP on heavier atoms without the main groups' f functions, with diffuse functions on N, chalcogens and halogens. Every structure, vibration and energy here is from DFT or beyond. ", "energies": "Final energies are single points by PySCF, in the def2-TZVPD basis with density fitting, in SMD's continuum of water at 25 °C, with SMD18's radii for Br and I and at least 2 Å for each metal. Elements past Kr have def2's scalar-relativistic core potentials, and there is no other relativity, no spin–orbit coupling and no counterpoise correction. The second continuum is C-PCM, with 1.2 times the van der Waals radii (1.32 Å for H, and at least 2.4 Å for metals) and no surface tensions. The values in a vacuum are on the same structures. There most ions with two or more negative charges don't bind their last electrons, which only the basis holds in. CCSD(T) is a composite estimate of its basis limit in a vacuum, with ωB97M-V's solvation energy added: Hartree–Fock in quadruple zeta, MP2's correlation extrapolated from triple and quadruple zeta (both by PySCF), and Psi4's DLPNO-CCSD(T) less its local MP2 in triple zeta, with its normal cut-offs, but for a tight one on pairs and looser ones on triples. The bases are jun-cc-pV(n+d)Z for H, B to F and Al to Cl, cc-pwCVnZ for the d block, and aug-cc-pwCVnZ less its highest diffuse shell for the heavier p block, with core potentials from Cu on. The d block's outer cores and the heavier p block's d shells are correlated, and other cores are frozen. On 14 small reactions of ours, the local approximation was 0.014 eV (0.6% of their mean size) from canonical CCSD(T) on average, and at most 0.04 eV (3%), and bound every complex a little too weakly.", "charges_and_bond_orders": "Charges, Wiberg's bond orders (both in intrinsic atomic orbitals) and frontier levels are ωB97M-V's in SMD. Atoms are numbered by their lines in that point's own structure, and angles are in degrees.", "free_energies": "A free energy adds to each method's energy the zero-point and thermal terms of a rigid rotor and harmonic oscillator, with Grimme's free-rotor entropy for soft modes, at 1 mol/L. Each state is the lowest arrangement that was found for it, with no symmetry number or entropy of conformers, so values are for one bond. Changes of conformer and of hydrogen bonds, the moves of protons away from an intermediate's centre or within the reactants' and products' complexes, and a metal's uptake of water are all taken to be fast.", "barriers_and_rates": "The barrier is the largest rise in free energy along the path, from the separate reactants, their complex, or any intermediate that is reached before that rise's top. B3LYP-D4, with estimated thermal terms, judges which minima off the path are so reached. But where such a minimum seemed deep enough to raise the barrier, and its way in lay within about 30 kJ/mol of that top, ωB97M-V at 25 °C settles it for all methods. Every method's barrier is along the path that is lowest by ωB97M-V, which needn't be its own lowest. Rates are Eyring's, with no tunnelling or recrossing. The continuum is that of pure water at 25 °C at every temperature, which is a rough stand-in for a hot or concentrated bath, and its own entropy is counted in the energy. Bringing molecules together costs a gas's entropy here, so a barrier from the separate reactants probably grows too fast with temperature, by roughly 15 kJ/mol in 100 K, and these rates give no reliable activation energy."}, "known_errors": "These calculations missed their check against measurements, in every method. On 31 measured rates of molecules in water, ωB97M-V's barriers are 13 kJ/mol (17%) off on average, which is over a hundredfold in rate. It orders 49 of 53 clearly different pairs of molecules' rates rightly, but its differences are about as far off as the measured ones are large. Against 19 etch rates of Si, Ge and their compounds, each taken as one site's barrier, it's 27 kJ/mol (30%) off, and orders only 16 of 21 clear pairs rightly, so it doesn't predict selectivities. Its 22 activation energies are 30 kJ/mol (51%) too low on average. No molecule tested an oxidation, fluoride's attack on Si, or any bond of Si or Ge but Si–O, and nothing tested HfO₂, ZrO₂, a low-k film or any III–V compound but AlN. For Si–Si and Si–H bonds, ωB97M-V's barriers are 4 kJ/mol (5%) off on average against five etch rates of silicon, in baths with no oxidant. In our own tests, three new searches in place of the one, with an earlier and less thorough way of following them up, moved 102 barriers by 4 kJ/mol (6%) on average, 13 of them by over 10, and by at most 26. Converging and vibrating the structures again in a triple-zeta basis on every atom moved 21 smaller cases' barriers by 1.2 kJ/mol (1.4%) on average, and by at most 4. The forces leave out the grid's response. Adding it, on a finer grid, moved 34 structures' free energies by 0.3 kJ/mol on average (0.4% of a typical barrier), and by at most 3.", "separate_reactants": {"about": "The zero of every level is the cluster alone at 1 mol/L, and the etchant together with its waters at 1 mol/L, each in the continuum. That leaves out the coming together of HF₂⁻ and NH₄⁺ from a dilute bath, whose free energy is +11 kJ/mol by ωB97M-V at 1 mol/L, from three waters round each.", "cluster": {"centre": "Si2", "centre's_charge": 0.7, "centre's_neighbours": [{"atoms": "Si2–H6", "group": "H, which leaves", "length_ang": 1.486, "bond_order": 0.93, "charge": -0.14}, {"atoms": "Si2–O1", "group": "OH", "length_ang": 1.676, "bond_order": 0.74, "charge": -0.91, "hydrogen_bonds_accepted": 0, "angle_from_the_leaving_atom": 104}, {"atoms": "Si2–Si3", "group": "SiH₃", "length_ang": 2.355, "bond_order": 0.96, "charge": 0.35, "angle_from_the_leaving_atom": 110}, {"atoms": "Si2–Si4", "group": "SiH₃", "length_ang": 2.355, "bond_order": 0.96, "charge": 0.35, "angle_from_the_leaving_atom": 109}], "highest_filled_eV": -9.28, "lowest_empty_eV": 0.769}, "etchant_with_its_waters": {"molecules": "HF₂⁻ + NH₄⁺ + 3 H₂O", "highest_filled_eV": -11.541}}, "mechanism": "associative: the centre takes a new group, and the bond breaks afterwards", "lowest_path_found": [{"point": "the reactants' complex", "molecules": "Si₃H₈O + HF₂⁻ + NH₄⁺ + 3 H₂O", "free_energy_at_25_C_kJ_per_mol": {"ωB97M-V": 25.8, "PBE0-D3(BJ)": 20.8, "r²SCAN-D4": 18.9, "LC-ωPBE-D3(BJ)": 26.1, "ωB97M-V in C-PCM": 27.0}, "energy_without_thermal_terms_by_ωB97M-V_kJ_per_mol": -36.9, "centre": "Si2", "centre's_charge": 0.69, "centre's_neighbours": [{"atoms": "Si2–H5", "group": "H, which leaves", "length_ang": 1.488, "bond_order": 0.92, "charge": -0.14}, {"atoms": "Si2–O1", "group": "OH", "length_ang": 1.669, "bond_order": 0.75, "charge": -0.9, "hydrogen_bonds_accepted": 1, "angle_from_the_leaving_atom": 107}, {"atoms": "Si2–Si3", "group": "SiH₃", "length_ang": 2.355, "bond_order": 0.97, "charge": 0.35, "angle_from_the_leaving_atom": 109}, {"atoms": "Si2–Si4", "group": "SiH₃", "length_ang": 2.354, "bond_order": 0.96, "charge": 0.34, "angle_from_the_leaving_atom": 109}]}, {"point": "saddle 1", "what": "Between the two ends of its descents, Si2–F7 forms, H19 moves from F7 to O11 and H28 moves from O11 to F6.", "unstable_mode_per_cm": "114i", "that_mode_mostly_changes": ["Si2–F7", "F7–H19"], "free_energy_at_25_C_kJ_per_mol": {"ωB97M-V": 59.4, "PBE0-D3(BJ)": 60.9, "r²SCAN-D4": 55.6, "LC-ωPBE-D3(BJ)": 60.9, "ωB97M-V in C-PCM": 64.7}, "energy_without_thermal_terms_by_ωB97M-V_kJ_per_mol": 2.5, "centre": "Si2", "centre's_charge": 0.71, "centre's_neighbours": [{"atoms": "Si2–H5", "group": "H, which leaves", "length_ang": 1.514, "bond_order": 0.86, "charge": -0.22}, {"atoms": "Si2–O1", "group": "OH", "length_ang": 1.712, "bond_order": 0.68, "charge": -0.84, "hydrogen_bonds_accepted": 2, "angle_from_the_leaving_atom": 98}, {"atoms": "Si2–Si3", "group": "SiH₃", "length_ang": 2.343, "bond_order": 0.96, "charge": 0.38, "angle_from_the_leaving_atom": 104}, {"atoms": "Si2–Si4", "group": "SiH₃", "length_ang": 2.343, "bond_order": 0.96, "charge": 0.37, "angle_from_the_leaving_atom": 104}, {"atoms": "Si2–F7", "group": "F", "length_ang": 2.252, "bond_order": 0.15, "charge": -0.68, "hydrogen_bonds_accepted": 1, "angle_from_the_leaving_atom": 177}], "other_changing_bonds": [{"atoms": "F6–H28", "length_ang": 1.231, "bond_order": 0.33}, {"atoms": "F7–H19", "length_ang": 1.409, "bond_order": 0.21}, {"atoms": "O11–H19", "length_ang": 1.042, "bond_order": 0.63}, {"atoms": "O11–H28", "length_ang": 1.13, "bond_order": 0.5}], "other_imaginary_modes_counted_as_real_per_cm": ["60i"]}, {"point": "intermediate 1", "what": "an adduct", "molecules": "Si₃H₈OF⁻ + HF + NH₄⁺ + 3 H₂O", "free_energy_at_25_C_kJ_per_mol": {"ωB97M-V": 37.5, "PBE0-D3(BJ)": 40.5, "r²SCAN-D4": 41.0, "LC-ωPBE-D3(BJ)": 38.0, "ωB97M-V in C-PCM": 38.6}, "energy_without_thermal_terms_by_ωB97M-V_kJ_per_mol": -20.2, "centre": "Si2", "centre's_charge": 0.73, "centre's_neighbours": [{"atoms": "Si2–H5", "group": "H, which leaves", "length_ang": 1.483, "bond_order": 0.91, "charge": -0.16}, {"atoms": "Si2–O1", "group": "OH", "length_ang": 1.914, "bond_order": 0.43, "charge": -0.82, "hydrogen_bonds_accepted": 2, "angle_from_the_leaving_atom": 86}, {"atoms": "Si2–Si3", "group": "SiH₃", "length_ang": 2.352, "bond_order": 0.96, "charge": 0.33, "angle_from_the_leaving_atom": 120}, {"atoms": "Si2–Si4", "group": "SiH₃", "length_ang": 2.353, "bond_order": 0.96, "charge": 0.35, "angle_from_the_leaving_atom": 121}, {"atoms": "Si2–F6", "group": "F", "length_ang": 1.823, "bond_order": 0.38, "charge": -0.65, "hydrogen_bonds_accepted": 1, "angle_from_the_leaving_atom": 89}]}, {"point": "saddle 2", "what": "Between the two ends of its descents, Si2–H5 breaks and H25 moves from O9 to H5.", "unstable_mode_per_cm": "907i", "that_mode_mostly_changes": ["H5–H25", "O9–H25"], "free_energy_at_25_C_kJ_per_mol": {"ωB97M-V": 72.3, "PBE0-D3(BJ)": 61.4, "r²SCAN-D4": 48.6, "LC-ωPBE-D3(BJ)": 74.7, "ωB97M-V in C-PCM": 75.7}, "energy_without_thermal_terms_by_ωB97M-V_kJ_per_mol": 13.3, "centre": "Si2", "centre's_charge": 1.01, "centre's_neighbours": [{"atoms": "Si2–H5", "group": "H, which leaves", "length_ang": 1.861, "bond_order": 0.33, "charge": -0.32}, {"atoms": "Si2–O1", "group": "OH", "length_ang": 1.677, "bond_order": 0.72, "charge": -0.9, "hydrogen_bonds_accepted": 1, "angle_from_the_leaving_atom": 91}, {"atoms": "Si2–Si3", "group": "SiH₃", "length_ang": 2.342, "bond_order": 0.93, "charge": 0.32, "angle_from_the_leaving_atom": 78}, {"atoms": "Si2–Si4", "group": "SiH₃", "length_ang": 2.34, "bond_order": 0.93, "charge": 0.33, "angle_from_the_leaving_atom": 77}, {"atoms": "Si2–F6", "group": "F", "length_ang": 1.703, "bond_order": 0.48, "charge": -0.65, "hydrogen_bonds_accepted": 0, "angle_from_the_leaving_atom": 176}], "other_changing_bonds": [{"atoms": "H5–H25", "length_ang": 1.065, "bond_order": 0.35}, {"atoms": "O9–H25", "length_ang": 1.169, "bond_order": 0.47}], "other_imaginary_modes_counted_as_real_per_cm": ["28i"]}, {"point": "the products' complex", "molecules": "Si₃H₇OF + F⁻ + NH₄⁺ + H₂ + 3 H₂O", "free_energy_at_25_C_kJ_per_mol": {"ωB97M-V": -62.2, "PBE0-D3(BJ)": -53.4, "r²SCAN-D4": -67.2, "LC-ωPBE-D3(BJ)": -55.5, "ωB97M-V in C-PCM": -60.6}, "energy_without_thermal_terms_by_ωB97M-V_kJ_per_mol": -98.2, "centre": "Si2", "centre's_charge": 1.1, "centre's_neighbours": [{"atoms": "Si2–H5", "group": "H₂, which leaves", "length_ang": 4.377, "bond_order": 0, "charge": 0.01}, {"atoms": "Si2–O1", "group": "OH", "length_ang": 1.632, "bond_order": 0.84, "charge": -0.92, "hydrogen_bonds_accepted": 1}, {"atoms": "Si2–Si3", "group": "SiH₃", "length_ang": 2.359, "bond_order": 0.93, "charge": 0.32}, {"atoms": "Si2–Si4", "group": "SiH₃", "length_ang": 2.354, "bond_order": 0.94, "charge": 0.35}, {"atoms": "Si2–F6", "group": "F", "length_ang": 1.653, "bond_order": 0.57, "charge": -0.59, "hydrogen_bonds_accepted": 1}]}], "barrier": {"at_25_C_kJ_per_mol": {"ωB97M-V": 72.3, "PBE0-D3(BJ)": 61.4, "r²SCAN-D4": 55.6, "LC-ωPBE-D3(BJ)": 74.7, "ωB97M-V in C-PCM": 75.7}, "range_over_the_methods_kJ_per_mol": 20.1, "that_range_as_percent_of_ωB97M-V's_barrier": 28, "by_ωB97M-V_it_runs": "from the separate reactants to saddle 2", "its_parts_by_ωB97M-V_kJ_per_mol": {"energy_in_a_vacuum": 38.0, "the_continuum": -24.6, "zero_point_energy": 3.4, "thermal_enthalpy": -3.7, "minus_T_times_entropy": 59.3}, "the_same_rise_by_the_structures'_B3LYP-D4_kJ_per_mol": 78.5}, "rates": [{"celsius": 25, "barrier_by_ωB97M-V_kJ_per_mol": 72.3, "log10_of_the_rate_per_second_with_1_mol_per_L_of_etchant_with_its_parts_together": {"ωB97M-V": 0.1, "PBE0-D3(BJ)": 2.0, "r²SCAN-D4": 3.1, "LC-ωPBE-D3(BJ)": -0.3, "ωB97M-V in C-PCM": -0.5}}, {"celsius": 80, "barrier_by_ωB97M-V_kJ_per_mol": 83.4, "log10_of_the_rate_per_second_with_1_mol_per_L_of_etchant_with_its_parts_together": {"ωB97M-V": 0.5, "PBE0-D3(BJ)": 2.2, "r²SCAN-D4": 3.1, "LC-ωPBE-D3(BJ)": 0.2, "ωB97M-V in C-PCM": 0.0}}], "other_minima": [{"point": "intermediate 2", "what": "an adduct", "molecules": "Si₃H₉OF + F⁻ + NH₄⁺ + 3 H₂O", "free_energy_at_25_C_kJ_per_mol": {"ωB97M-V": 23.2, "PBE0-D3(BJ)": 31.0, "r²SCAN-D4": 28.7, "LC-ωPBE-D3(BJ)": 27.9, "ωB97M-V in C-PCM": 26.8}, "energy_without_thermal_terms_by_ωB97M-V_kJ_per_mol": -43.4, "centre": "Si2", "centre's_charge": 0.72, "centre's_neighbours": [{"atoms": "Si2–H5", "group": "H, which leaves", "length_ang": 1.48, "bond_order": 0.92, "charge": -0.15}, {"atoms": "Si2–O1", "group": "OH₂", "length_ang": 2.366, "bond_order": 0.19, "charge": -0.78, "hydrogen_bonds_accepted": 0, "angle_from_the_leaving_atom": 77}, {"atoms": "Si2–Si3", "group": "SiH₃", "length_ang": 2.347, "bond_order": 0.97, "charge": 0.36, "angle_from_the_leaving_atom": 116}, {"atoms": "Si2–Si4", "group": "SiH₃", "length_ang": 2.342, "bond_order": 0.97, "charge": 0.38, "angle_from_the_leaving_atom": 117}, {"atoms": "Si2–F6", "group": "F", "length_ang": 1.692, "bond_order": 0.51, "charge": -0.64, "hydrogen_bonds_accepted": 0, "angle_from_the_leaving_atom": 99}]}], "net_reaction": {"about": "That bond's reaction with the neutral reagent, between separate molecules in the continuum with no explicit water, each at 1 mol/L but for water, which is pure. Against eight measured equilibria, ωB97M-V's net reactions are 28 kJ/mol (109%) too favourable for the four in which HF replaces a borate's OH, and 6 (47%) off on average for the rest. Against the NBS tables (Wagman et al., J. Phys. Chem. Ref. Data 11, Suppl. 2, 1982), ωB97M-V in SMD hydrates a lone HF 14 kJ/mol (43%) too weakly, and a water 4 kJ/mol (16%) too strongly, which by itself makes the side with HF too high.", "smiles": "F + O[SiH]([SiH3])[SiH3] >> O[Si](F)([SiH3])[SiH3] + [H][H]", "free_energy_at_25_C_kJ_per_mol": {"ωB97M-V": -107.1, "PBE0-D3(BJ)": -96.2, "r²SCAN-D4": -111.8, "LC-ωPBE-D3(BJ)": -101.3, "CCSD(T)": -104.6, "ωB97M-V in C-PCM": -111.8}, "energy_without_thermal_terms_by_ωB97M-V_kJ_per_mol": -104.1}, "other_saddles_or_held_points": {"about": "These are the structures' own B3LYP-D4 energies, with no thermal terms, above the reactants' complex. None is on the paths above.", "list": [{"between": ["the reactants' complex", "intermediate 2"], "is_a_saddle": false, "energy_kJ_per_mol": 47.7, "changing_bonds_ang": ["Si–F 3.28"]}, {"between": ["the products' complex", "intermediate 2"], "is_a_saddle": true, "energy_kJ_per_mol": 81.8, "changing_bonds_ang": ["O–H 1.70", "Si–H 1.84", "H–H 1.16", "O–H 1.11"]}]}, "starts_in_the_search": 9654, "series": ["Si–H, with OH or SiH₃ on the centre, in which what changes is the number of SiH₃ groups on the centre", "M(OH)–H with two M′H₃ groups, in which what changes is the elements M and M′", "Si(SiH₃)(OH)R–H, in which what changes is the group R on the centre", "Si(SiH₃)₂(OH)–H with each etchant"], "structures_ang": {"the separate cluster": ["O -0.884 -1.201 -1.616", "Si -0.354 0.138 -0.758", "Si -1.498 0.364 1.288", "Si 1.972 0.069 -0.392", "H -0.777 -2.074 -1.207", "H -0.682 1.289 -1.640", "H -1.045 1.600 1.982", "H -2.969 0.446 1.080", "H -1.213 -0.800 2.169", "H 2.719 -0.046 -1.674", "H 2.406 1.311 0.303", "H 2.326 -1.096 0.463"], "the reactants' complex": ["O -1.898 -0.417 0.149", "Si -1.990 -0.387 -1.517", "Si -2.561 1.762 -2.292", "Si 0.050 -1.075 -2.470", "H -3.053 -1.353 -1.908", "F 2.571 1.191 1.418", "F 1.241 2.460 0.017", "N 2.581 -1.421 0.743", "O 0.584 0.358 3.110", "O -0.081 -1.921 1.542", "O -1.067 1.768 1.369", "H -1.610 0.434 0.604", "H -1.484 2.735 -1.970", "H -2.736 1.726 -3.769", "H -3.827 2.242 -1.675", "H -0.014 -0.992 -3.954", "H 1.156 -0.198 -1.996", "H 0.383 -2.475 -2.091", "H 1.867 1.885 0.646", "H 2.809 -1.606 -0.239", "H 1.603 -1.726 0.952", "H 2.658 -0.393 0.946", "H 3.236 -1.940 1.338", "H 1.367 0.666 2.602", "H 0.363 -0.508 2.706", "H -0.430 -2.782 1.817", "H -0.793 -1.490 1.009", "H -0.574 1.334 2.107", "H -0.349 2.123 0.804"], "saddle 1": ["O -1.272 -0.106 -0.871", "Si -0.542 -1.653 -0.938", "Si -0.227 -2.768 1.099", "Si 1.206 -1.872 -2.484", "H -1.698 -2.393 -1.578", "F 1.288 3.164 1.033", "F 1.109 -0.482 0.048", "N -1.013 1.735 1.320", "O -0.228 1.970 -2.388", "O -1.048 0.456 3.891", "O 1.848 1.715 -0.742", "H -2.213 -0.132 -1.104", "H -0.526 -1.875 2.252", "H 1.171 -3.253 1.251", "H -1.114 -3.961 1.244", "H 0.830 -2.705 -3.665", "H 1.623 -0.543 -3.008", "H 2.396 -2.515 -1.865", "H 1.575 0.770 -0.400", "H -0.148 2.322 1.241", "H -1.020 1.249 2.242", "H -1.043 1.038 0.549", "H -1.839 2.337 1.256", "H -0.073 1.664 -3.295", "H -0.661 1.212 -1.930", "H -0.325 0.773 4.455", "H -0.842 -0.481 3.738", "H 1.617 2.431 0.101", "H 1.170 1.904 -1.453"], "intermediate 1": ["O -1.785 -0.490 -0.786", "Si -0.987 0.277 0.775", "Si -0.033 1.968 -0.552", "Si -3.048 0.681 1.835", "H -0.300 -1.029 0.932", "F -0.153 0.871 2.283", "F -2.791 -2.663 -0.487", "N 0.192 -1.478 -2.502", "O 2.513 1.070 2.382", "O 3.486 0.187 -0.012", "O 2.124 -2.107 -0.585", "H -2.427 0.073 -1.248", "H 0.684 3.022 0.216", "H 0.934 1.397 -1.534", "H -1.094 2.643 -1.356", "H -4.217 0.566 0.918", "H -3.083 2.047 2.432", "H -3.271 -0.280 2.954", "H -2.378 -1.736 -0.615", "H -0.107 -2.311 -3.020", "H 0.961 -1.731 -1.830", "H 0.530 -0.774 -3.166", "H -0.613 -1.090 -1.952", "H 2.721 2.001 2.553", "H 1.529 1.024 2.378", "H 3.130 0.555 0.837", "H 3.284 0.857 -0.682", "H 1.582 -2.281 0.200", "H 2.616 -1.272 -0.367"], "saddle 2": ["O -1.047 -1.044 0.379", "Si -1.442 -0.562 -1.178", "Si 0.332 -0.025 -2.611", "Si -3.534 0.425 -1.529", "H -1.128 1.221 -0.746", "F -1.749 -2.157 -1.689", "F -0.501 0.463 2.478", "N 1.337 -2.422 0.817", "O -0.080 2.304 0.900", "O 2.523 1.785 0.637", "O 2.001 -0.229 2.439", "H -0.899 -0.396 1.116", "H -0.026 1.185 -3.403", "H 1.547 0.311 -1.814", "H 0.734 -1.088 -3.580", "H -3.373 1.555 -2.487", "H -4.598 -0.471 -2.073", "H -4.053 0.993 -0.253", "H -0.269 1.613 1.646", "H 0.384 -2.055 0.580", "H 1.266 -3.341 1.265", "H 1.769 -1.731 1.472", "H 1.903 -2.502 -0.035", "H 0.905 2.201 0.721", "H -0.614 1.776 0.005", "H 2.481 1.034 1.279", "H 2.676 1.370 -0.227", "H 1.044 0.028 2.575", "H 2.409 -0.245 3.318"], "the products' complex": ["O -0.702 -1.239 -0.026", "Si -0.311 -0.774 -1.541", "Si 1.980 -1.085 -2.010", "Si -1.826 -1.776 -3.038", "H 2.304 2.702 -2.036", "F -0.583 0.852 -1.664", "F 0.996 -1.211 1.776", "N -2.078 0.593 1.797", "O 1.932 1.203 1.482", "O -0.539 -0.666 3.816", "O -0.330 2.544 0.732", "H 0.011 -1.243 0.717", "H 2.286 -2.540 -1.987", "H 2.296 -0.553 -3.362", "H 2.832 -0.396 -1.007", "H -1.615 -1.257 -4.415", "H -1.615 -3.247 -3.044", "H -3.224 -1.489 -2.620", "H 1.620 0.262 1.585", "H -1.989 -0.133 1.067", "H -1.530 1.424 1.473", "H -1.642 0.216 2.669", "H -3.060 0.836 1.952", "H 2.539 1.184 0.727", "H 2.125 2.390 -1.365", "H -0.061 -0.072 4.413", "H 0.113 -0.902 3.100", "H 0.515 2.101 1.005", "H -0.442 2.274 -0.195"], "intermediate 2": ["O 1.679 -0.347 -0.276", "Si 1.539 1.860 0.566", "Si -0.437 1.903 -0.700", "Si 3.551 1.909 -0.633", "H 1.516 1.038 1.797", "F 1.512 3.393 1.282", "F 0.498 -2.018 1.292", "N -1.477 -0.711 2.360", "O -3.329 -1.117 0.173", "O 0.424 -1.334 -2.550", "O -1.104 -2.662 -0.712", "H 1.317 -0.596 -1.158", "H -1.153 3.200 -0.547", "H -0.126 1.727 -2.144", "H -1.367 0.816 -0.299", "H 4.136 3.280 -0.676", "H 4.566 1.007 -0.023", "H 3.327 1.472 -2.037", "H 1.247 -0.988 0.361", "H -1.783 -1.121 3.248", "H -1.245 0.275 2.514", "H -2.244 -0.781 1.663", "H -0.625 -1.236 1.979", "H -3.476 -0.313 -0.350", "H -4.207 -1.516 0.280", "H -0.215 -1.816 -1.962", "H -0.110 -0.671 -3.014", "H -1.918 -2.167 -0.486", "H -0.496 -2.487 0.053"]}, "run_times": ["search by a learned potential (OrbMol-v2) plus a model of solvation (29 atoms): 699 s on 32 vCPUs (AMD EPYC).", "convergence of saddles, with the descents to their ends, by B3LYP-D4 in C-PCM water, in PySCF, 4 runs (29 atoms): 748 to 1,227 s each on 8 vCPUs (AMD EPYC).", "relaxation of the lowest candidates by B3LYP-D4 in C-PCM water, in PySCF, 4 runs (29 atoms): 490 to 1,023 s each on 8 vCPUs (AMD EPYC).", "vibrations by B3LYP-D4 in C-PCM water, in PySCF, 7 runs (17 to 29 atoms): 161 to 2,142 s each on 16 vCPUs (AMD EPYC, Intel Xeon).", "def2-TZVPD single points in PySCF, in four functionals in SMD water, and in ωB97M-V also in C-PCM and a vacuum, 12 runs (2 to 29 atoms): 5 to 1,150 s each on 4 vCPUs (AMD EPYC).", "search by a learned potential (OrbMol-v2) plus a model of solvation, 3 runs (12 to 17 atoms): 17 to 483 s each on 16 vCPUs (AMD EPYC, Intel Xeon).", "relaxation of the lowest candidates by B3LYP-D4 in C-PCM water, in PySCF, 5 runs (2 to 17 atoms): 12 to 150 s each on 4 vCPUs (AMD EPYC).", "vibrations by B3LYP-D4 in C-PCM water, in PySCF, 4 runs (2 to 12 atoms): 4 to 212 s each on 4 vCPUs (AMD EPYC).", "search by a learned potential (OrbMol-v2) plus a model of solvation, 2 runs (2 atoms): 11 to 13 s each on 4 vCPUs (AMD EPYC)."]}